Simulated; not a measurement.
{"formula": "NbW", "space_group": "Cmmm", "property": "orbital make-up of the electronic states", "method": {"name": "r²SCAN, with Löwdin's projections of the states", "program": "our DFT code", "known_error": "In our tests on 61 crystals, our DFT code and VASP agreed within 0.05 eV on a centre and 1 point on a share nine times in ten, but another choice of orbitals often changes a share by 10 to 60% of itself, and typically moves a centre by 0.1 eV, or by 0.3 for an early metal's d and 0.7 for a metal's p."}, "notes": ["Our DFT code projects the states on free atoms' orbitals, made orthogonal by Löwdin's method, and our own script averages over energy, so counts and shares are approximate.", "A shell's centre is the mean energy of the middle 80% of its filled states, over all its element's atoms, and its marks are the means around their 10% and 90% points. Its count includes its share of the bonds, so a formally empty shell has one too.", "Energies are from the Fermi level, and states are counted down to −17 eV. A shell may have gaps between its marks, so its centre is a mean and needn't be a level. Weight in a distant band can pull a mark far out, and the centre too.", "Densities of states are of both spins, and are converged to about 5%, except beside narrow peaks and in dips. Those at the Fermi level are averaged over about 0.1 eV, so beside a steep edge they take in its tail.", "The rest of the states lies in shells that aren't named, such as most elements' outer s, or in no orbital, as between the atoms. Most metals' empty p shells aren't projected on, so their neighbours' counts and shares take in part of that weight.", "These states are calculated without spin–orbit coupling, which would split W 5d."], "values": {"filled_shells": {"Nb 4d": {"electrons_per_atom": 4.3, "centre_eV": -1.99, "lower_mark_eV": -4.1, "upper_mark_eV": -0.4}, "W 5d": {"electrons_per_atom": 4.9, "centre_eV": -2.18, "lower_mark_eV": -4.0, "upper_mark_eV": -0.6}}, "states_at_the_fermi_level_per_eV_per_atom": 0.6, "mean_states_per_eV_per_atom_in_ranges_from_the_fermi_level": {"−1.5 to 0 eV": 1.23, "−0.3 to 0 eV": 0.94, "0 to 0.3 eV": 0.49, "0 to 1.5 eV": 0.43}, "shares_at_the_fermi_level_percent": {"Nb 4d": 46, "W 5d": 36, "the rest": 19}, "states_at_the_fermi_level_per_eV_per_atom_of_its_element": {"Nb 4d": 0.55, "W 5d": 0.43}}, "structure": {"cell": {"a": 3.218, "b": 4.546, "c": 4.579}, "sites": [["Nb", "2a", 0, 0, 0], ["W", "2c", 0.5, 0, 0.5]], "relaxed_in": "r²SCAN", "starting_structure": "a calculated one from the Materials Project"}, "ground_state": {"method": "r²SCAN", "program": "our DFT code", "energy_above_hull_meV_per_atom": 18, "magnetic_order": "none"}, "notes_on_the_results": {"notes": ["Within 1.5 eV of the Fermi level the density of states, per eV and atom and averaged over about 0.1 eV, is highest (1.56) at −0.90 eV. It stays above half of that from −2.48 to −0.08 eV, which reaches beyond those 1.5 eV. Within 1.5 eV of the Fermi level it is lowest (0.36) at +0.55 eV.", "The remaining notes are on the crystal's structure and ground state.", "The crystal lies 18 meV per atom above another structure of this formula, one from OQMD in space group Fd-3m."]}, "run_times": {"this_property": ["Our DFT code, r²SCAN single point with density of states (2 atoms, 1,352 k-points, 8,750-point k-mesh for the density of states): 18 s on 4 vCPUs (AMD EPYC)."]}}